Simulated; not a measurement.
{"formula": "Sr2Pt4Ga3Bi", "space_group": "P-4m2", "property": "relaxed structure and formation energy", "method": {"name": "r²SCAN", "program": "dft", "known_error": "On alloys and other crystals with few anions or none in our tests, it missed measured formation enthalpies by 0.05 eV per atom and volumes by 1.5% on average. Its competing phases and elements may have used any of our builds. Put on one zero, their energies agreed within 0.13 meV per atom in nine of ten, but about one magnetic run in fifty ended in another state."}, "notes": ["A learned potential took the relaxation's first steps, and DFT finished it. No distortion of lower symmetry was looked for, except any that an order of spins or orbitals brings, so the crystal may be unstable against one.", "The values with spin–orbit coupling rest on a further run, with no atom moved. All the others leave it out. In our tests on four compounds of Pb, formation energies lay 0.12 eV per atom below measured enthalpies on average without the coupling, and 0.03 below with it.", "The hull is built from a list of measured and predicted phases of these elements, in the same method. Most of those were relaxed by a learned potential and then loosely by DFT, which in a few left the potential's cell as it was.", "In our tests the cohesive energies of 22 transition metals missed by 0.4 eV per atom on average, and a compound carries its elements' errors in proportion.", "Without spin–orbit coupling, which lowers free atoms of Tl, Pb, Bi and Po, the cohesive energy is too high.", "The states at the Fermi level are averaged over about 0.1 eV.", "A label such as Pt1 counts that element's sites, in the structure's order.", "Our list of phases has no other structure of this formula, so none was compared."], "values": {"formation_energy_eV_per_atom": -0.828, "energy_above_hull_meV_per_atom": 85, "cohesive_energy_eV_per_atom": 4.54, "band_gap_eV": 0.0, "states_at_fermi_level_per_eV_per_atom": 0.38, "unenhanced_sommerfeld_coefficient_mJ_per_K2_per_mol_of_atoms": 0.91, "density_g_per_cm3": 10.79, "volume_Å3_per_atom": 21.15, "magnetic_order": "none", "formation_energy_with_spin_orbit_eV_per_atom": -0.782, "band_gap_with_spin_orbit_eV": 0.0, "states_at_fermi_level_with_spin_orbit_per_eV_per_atom": 0.38, "dimensions_of_bonding": 3, "is_polar": false, "nearest_neighbours_Å": {"Pt–Ga": 2.48, "Pt–Bi": 2.72, "Sr–Pt": 3.33}, "neighbours": {"Sr": "8 Pt (4 at 3.33 and 4 at 3.42 Å), 7 Ga (4 at 3.44, 2 at 3.54 and 1 at 3.63 Å) and 2 Bi at 3.54 Å", "Pt1 and Pt2": "4 Ga at 2.55 Å, 4 Pt at 3.19 Å and 4 Sr at 3.33 Å", "Pt3": "3 Ga (1 at 2.48 and 2 at 2.72 Å), 2 Bi at 2.72 Å and 4 Sr at 3.42 Å", "Ga1": "4 Pt at 2.72 Å, 4 Bi at 3.19 Å and 4 Sr at 3.54 Å [distorted cuboctahedron]", "Ga2": "5 Pt (1 at 2.48 and 4 at 2.55 Å) and 5 Sr (4 at 3.44 and 1 at 3.63 Å)", "Bi": "4 Pt at 2.72 Å, 4 Ga at 3.19 Å and 4 Sr at 3.54 Å [distorted cuboctahedron]"}, "shortest_distances_of_other_pairs_Å": {"Ga–Ga": 3.97}, "lowest_mixture_of_other_formulas": [{"formula": "SrPt3Ga2", "space_group": "P6/mmm", "share_of_atoms": 0.72, "formation_energy_eV_per_atom": -0.947, "structure_is_by_analogy": true}, {"formula": "Sr2Bi3", "space_group": "Pnna", "share_of_atoms": 0.15, "formation_energy_eV_per_atom": -0.841, "structure_is_from": "the Materials Project"}, {"formula": "SrPt4Ga6", "space_group": "P-6m2", "share_of_atoms": 0.11, "formation_energy_eV_per_atom": -0.766, "structure_is_from": "Alexandria"}, {"formula": "SrBi", "space_group": "P-62m", "share_of_atoms": 0.02, "formation_energy_eV_per_atom": -1.019, "structure_is_by_analogy": true}], "energy_above_that_mixture_meV_per_atom": 85}, "structure": {"cell": {"a": 4.518, "c": 10.359}, "sites": [["Sr", "2g", 0, 0.5, 0.2363], ["Pt", "1a", 0, 0, 0], ["Pt", "1b", 0.5, 0.5, 0], ["Pt", "2g", 0, 0.5, 0.6463], ["Ga", "1c", 0.5, 0.5, 0.5], ["Ga", "2g", 0, 0.5, 0.8862], ["Bi", "1d", 0, 0, 0.5]], "relaxed_in": "r²SCAN", "before_relaxation": {"source": "a calculated one from the Alexandria database", "space_group": "P-4m2", "cell": {"a": 4.563, "c": 10.446}, "sites": [["Sr", "2g", 0, 0.5, 0.2357], ["Pt", "1a", 0, 0, 0], ["Pt", "1b", 0.5, 0.5, 0], ["Pt", "2g", 0, 0.5, 0.6467], ["Ga", "1c", 0.5, 0.5, 0.5], ["Ga", "2g", 0, 0.5, 0.8862], ["Bi", "1d", 0, 0, 0.5]]}}, "notes_on_the_results": {"notes": ["The formation energy is relative to fcc Sr (ferromagnetic in r²SCAN, unlike the real metal; the moments lower that metal by about 8 meV per Sr atom), fcc Pt, α-Ga and rhombohedral Bi.", "No lower state came from starting with parallel spins."]}, "run_times": {"relaxation_and_ground_state": ["The learned potential PET-MAD, first guess at the structure, which DFT may not use (10 atoms): 11 s on 4 vCPUs (AMD EPYC).", "r²SCAN single point, 5 runs (10 atoms): from 13 s (144 k-points, light settings) to 33 s (432 k-points) on 4 vCPUs, summing to 1.9 min.", "r²SCAN relaxation (10 atoms, 192 k-points, 4 steps): 10 s on 16 vCPUs (AMD EPYC).", "r²SCAN single point with band energies (10 atoms, 216 k-points, bands at 121 k-points): 20 s on 16 vCPUs (AMD EPYC).", "r²SCAN single point with density of states (10 atoms, 147 k-points, 1,176-point k-mesh for the density of states): 16 s on 16 vCPUs (AMD EPYC).", "r²SCAN+SOC single point with density of states (10 atoms, 147 k-points, 1,176-point k-mesh for the density of states): 46 s on 16 vCPUs (AMD EPYC).", "Together these used 33 vCPU-minutes."]}}